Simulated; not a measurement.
{"formula": "IrSiS", "space_group": "P2_1/c", "property": "point defect", "of": {"defect": "N on S's site"}, "method": {"name": "HSE06 supercell at one k-point, with the atoms held where r²SCAN left them after a search in PBEsol, and corrected for its size", "program": "VASP 6.6.1, with our DFT code for the band gap and the permittivities, and pydefect 0.10.1 for the correction"}, "notes": ["Charges from +1 to −1 were calculated, in a supercell of 72 atoms whose images lie 11.2 Å apart. There, at one mean-value k-point, away from Γ, VASP relaxed nine defect structures with PBEsol, and then, with r²SCAN, the best at each charge that the defect held. A relaxation stops, often at its first step in the second functional, once it is predicted to gain under 4 meV more in the first or 8 meV in the second, and that gain is counted. One that runs out of steps may have up to 50 meV left. The size correction (after Kumagai and Oba) uses a static permittivity of 15.9 to 17.2 by axis.", "This method has missed carriers that trap themselves on low-spin Co in its oxides, so it may miss one on Ir here, and a level near a band edge may in truth be deeper.", "Only the nearest neighbours are listed, so longer bonds may be left out.", "The remaining notes are on the crystal's structure and ground state.", "The gap in r²SCAN is typically 20 to 30% too narrow, by our tests."], "caution": "Some of these results are doubtful; see the notes after them.", "values": {"host_band_gap_eV": 1.81, "stable_charges": [0, -1], "further_charges_may_be_stable": true, "transition_levels": [{"charges": "0/-1", "above_valence_band_eV": null, "below_conduction_band_eV": null}]}, "structure": {"cell": {"a": 5.861, "b": 5.896, "c": 5.954, "beta": 111.6}, "sites": [["Ir", "4e", 0.2283, 0.005, 0.2079], ["Si", "4e", 0.1606, 0.1304, 0.8164], ["S", "4e", 0.3392, 0.6126, 0.1355]], "relaxed_in": "r²SCAN", "starting_structure": "a guess, made by putting other elements into another crystal's structure, and relaxing or resizing it with learned potentials"}, "ground_state": {"method": "r²SCAN", "program": "our DFT code", "energy_above_hull_meV_per_atom": 0, "magnetic_order": "none"}, "notes_on_the_results": {"notes": ["VASP then ran HSE06 on three of the defect's structures and on the perfect cell, with the atoms held. Those are the states that were stable in r²SCAN or might become so, and the hybrid hasn't tested any other charge. The valence-band top is the perfect cell's highest level, moved by r²SCAN's step from its k-point to the true top, and the gap of 1.8 eV is HSE06's by our DFT code. These values leave out spin–orbit coupling, which narrows the ground state's gap by 0.08 eV.", "A carrier is widely spread in the hybrid. In so small a cell its exchange with itself and the size correction then make its level too deep, so that isn't settled. In our tests such acceptors came out 0.15 to 0.35 eV deeper than measured.", "A charge of +1 isn't counted, since its last carriers are probably the band's own, which only so small a cell holds near the defect.", "As the Fermi level rises through the gap, the defect's charge seems to go from +1 to 0, then −1. (+1/0) isn't settled, and came out 0.03 eV above the valence-band top and 1.78 eV below the conduction-band bottom. (0/−1) isn't settled, and came out 0.42 eV above the valence-band top and 1.39 eV below the conduction-band bottom.", "Counting from the valence-band top, the study from r²SCAN's energies, in the same gap, has (0/−1) at 0.22 eV.", "At a charge of −1, it has 1 Si at 1.80 Å and 3 Ir at 2.33 to 2.51 Å, where S had 1 Si at 2.27 Å and 3 Ir at 2.44 to 2.48 Å. At a charge of 0, with one unpaired electron and 42% of the atoms' spin on one N, it has 1 Si at 1.80 Å and 3 Ir at 2.25 to 2.65 Å, where S had 1 Si at 2.27 Å and 3 Ir at 2.44 to 2.48 Å. At a charge of +1, it has 1 Si at 1.80 Å and 2 Ir at 2.13 to 2.29 Å, where S had 1 Si at 2.27 Å and 3 Ir at 2.44 to 2.48 Å (of which 1 Ir is now 2.90 Å away), and lies 0.4 Å off the site.", "At a charge of +1 and 0 a carrier has a wide orbital, which in so small a cell gains up to 0.11 eV too much by exchange with itself, so it may be bound that much less."], "on_the_method": {"known_error": "Only two deep acceptors' levels were checked, which were 0.06 and 0.13 eV deeper than measured."}}, "run_times": {"this_property": ["Our DFT code, r²SCAN single point (12 atoms, 48 k-points): 5 s on 4 vCPUs (AMD EPYC).", "Our DFT code, HSE06 single point with band energies (12 atoms, 80 k-points, bands at 7 k-points): 2.7 min on 16 vCPUs (Intel Xeon).", "Our DFT code, r²SCAN single point with band energies (12 atoms, 96 k-points, bands at 4 k-points): 16 s on 4 vCPUs (Intel Xeon).", "Our DFT code, r²SCAN DFPT Γ-point phonons, permittivity and Born charges with their ground state (12 atoms, 128 k-points, further k-points of its own for the field's response): 1.7 min on 16 vCPUs (AMD EPYC).", "pydefect, finite-size charge corrections, 10 runs: 2 to 3 s each on 4 vCPUs, summing to 21 s.", "Its runs, timed or not, include those on the perfect crystal, and the semilocal search for the defect's structures."]}}